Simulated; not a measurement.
{"material": "amorphous SiO₂/largely crystalline HfO₂ with an oxide layer of 75% Be and 25% Mg", "family": "dipole layers between amorphous silica and largely crystalline hafnia", "design": {"dopant": "Be", "codopant": "Mg", "share": 25}, "added_cations_1e14_per_cm2": {"Be": 5.44, "Mg": 1.81}, "method": "Learned potentials made this structure. NEP89 quenched the two films, and PET-MAD relaxed them, and then, with every mass set to 25 u, melted the middle of the stack at 5000 K, held it at 3200 K for 4.5 ps, cooled it to 1400 K in 9 ps and then to 100 K, and relaxed it. r²SCAN at 500 eV (PAW, Γ point, dipole correction) then relaxed it for up to 12 steps, towards 0.12 eV/Å. Atoms tagged 0 stayed where the potentials put them, and those tagged 2 moved as one body. The undoped stacks' and crystalline oxides' values were calculated beforehand in the DFT code, with the same PAW files. A threshold shift is the vacuum step of a blank, which is the same stack with a layer of HfO₂, less this stack's.", "check_against_measurements": "This method missed its check: for six elements, differences between mean shifts were 0.32 V off, where 0.25 was allowed and predicting no change gives 0.44. That supports a large change's direction, and not its size. The other quantities are unchecked. No measured shift was compared for Be.", "limits": "There is no silicon channel, gate metal or fixed charge, and the layer was put at the interface by hand. The potentials have no explicit long-range electrostatics. PET-MAD's energies favour large dipoles more than r²SCAN's do, so it probably exaggerates differences between layers. The slab's free faces can set its gap. The melt's height is fixed by an assumed volume for each oxide, which the added thickness mostly repeats.", "note": "This is one small glass. Its step scatters from glass to glass by 0.6 to 1.2 V, depending on the layer, so only the mean of many is a prediction. A state's shares are as the DFT code divides it among the atoms, and another division would give other shares.", "zero_of_the_shifts": "The blank only adds HfO₂ to HfO₂, which should shift nothing, yet its vacuum step lies 0.26 ± 0.05 V from that of the stack with no layer, for an unknown cause. So the zero of these shifts is unsure by about that much, and those from the blank were mostly more negative than the measured ones.", "threshold_shift_of_all_cells_V": {"mean": 0.016, "standard_error": 0.08, "cells": 127, "mean_from_the_stack_with_no_layer": 0.277}, "r2SCAN": {"vacuum_step_hafnia_less_silica_eV": -0.654, "slab_gap_eV": 4.344, "highest_filled_state_shares": {"Si": 0.01, "O": 0.94, "Hf": 0.04, "Be": 0.0, "Mg": 0.0}, "lowest_empty_state_shares": {"Si": 0.04, "O": 0.51, "Hf": 0.41, "Be": 0.03, "Mg": 0.01}, "threshold_shift_V": -0.947, "largest_force_left_eV_per_angstrom": 0.072, "dopants": {"Be": {"effective_coordination_number": 3.33, "oxygen_bond_angstrom": 1.62, "share_of_its_oxygens_on_Si": 0.35, "share_of_its_oxygens_on_Hf": 0.65}, "Mg": {"effective_coordination_number": 4.08, "oxygen_bond_angstrom": 2.027, "share_of_its_oxygens_on_Si": 0.5, "share_of_its_oxygens_on_Hf": 0.62}}, "Si_O_Si_bridges": 42, "oxygens_on_one_Si": 13, "O_O_bonds": 0}, "structure_from_the_learned_potentials": {"cell_angstrom": [10.5, 10.5, 28.0], "elements": "Si Si Si Si O Si O O O O O O O O Si O Si O O O O Si Si O Si O Si Si O Si O Si O O Si O O Si Si O Si O O O Si O Si O O O O O O O O Si O O O Si O O O O O O Si O O O Si O O O O Hf Hf Hf O O Hf O Hf O Hf O O Hf O O Hf Hf O O Hf Hf O O Hf Hf O O O O Hf O O Hf O Hf O O Hf O O O O O O O Hf O O O O Hf Hf O O O O O Hf Hf O O O O O O O O Hf Hf Be O Mg O Be O Mg Be O O O O Be Be Be O", "tags": "1011010101001010100110011001000000101001000111001101111100101101010111101222222221111221111221211111112211122121212122121112112122111222121222221111111111111111", "positions_angstrom": [[4.504, 8.221, 12.171], [0.029, 0.477, 6.488], [3.036, 1.552, 12.859], [2.068, 2.222, 10.18], [0.359, 4.674, 5.849], [10.024, 3.518, 10.988], [9.82, 3.483, 7.871], [7.12, 1.345, 11.788], [0.684, 6.24, 8.059], [5.716, 9.264, 12.642], [0.181, 1.954, 5.837], [3.672, 9.9, 8.14], [10.277, 7.388, 10.523], [10.15, 7.222, 5.86], [4.463, 3.854, 9.77], [7.643, 7.976, 5.938], [10.308, 6.146, 9.492], [6.54, 6.491, 7.736], [8.519, 3.264, 5.568], [5.35, 0.19, 10.191], [0.848, 9.385, 12.314], [5.299, 6.483, 8.748], [2.772, 0.63, 7.539], [2.38, 2.974, 13.31], [5.548, 1.39, 11.337], [7.267, 3.893, 7.79], [9.726, 9.904, 9.009], [1.99, 3.93, 14.598], [4.418, 3.445, 8.24], [9.18, 8.419, 6.365], [9.658, 9.838, 5.689], [4.358, 3.107, 6.669], [4.987, 6.878, 5.657], [2.139, 1.494, 8.767], [9.7, 4.939, 15.228], [1.559, 10.446, 6.697], [3.301, 7.822, 13.144], [0.732, 6.16, 6.429], [6.57, 6.749, 6.148], [5.36, 8.082, 9.187], [3.713, 6.039, 6.32], [9.44, 8.628, 7.984], [3.912, 6.239, 7.924], [5.379, 2.822, 10.595], [4.465, 9.414, 9.538], [0.214, 3.665, 14.763], [8.556, 4.02, 8.745], [9.779, 0.637, 7.933], [4.655, 1.449, 12.722], [0.57, 9.239, 14.936], [2.232, 6.563, 5.927], [0.509, 2.368, 10.522], [5.218, 5.303, 9.869], [9.921, 6.234, 14.34], [8.531, 3.309, 10.218], [10.204, 8.91, 11.207], [7.074, 5.351, 5.497], [8.817, 5.601, 9.068], [9.402, 3.136, 12.434], [9.993, 3.36, 6.26], [0.216, 4.902, 10.537], [2.629, 1.244, 11.32], [3.708, 4.437, 5.972], [0.536, 9.699, 9.912], [3.584, 1.677, 6.58], [8.093, 4.47, 15.119], [7.146, 3.866, 6.166], [2.915, 3.631, 10.252], [3.714, 8.846, 10.857], [8.715, 9.747, 10.273], [0.934, 10.221, 13.677], [5.812, 2.971, 5.936], [4.014, 2.521, 18.349], [0.81, 6.533, 22.45], [7.814, 6.533, 22.443], [4.313, 10.414, 20.972], [6.062, 2.579, 22.073], [7.813, 10.416, 20.974], [6.062, 4.049, 20.68], [9.565, 6.578, 20.487], [9.562, 2.578, 22.079], [4.404, 8.79, 15.259], [3.243, 7.031, 14.973], [5.98, 3.021, 16.815], [0.814, 9.55, 17.099], [6.064, 6.577, 20.487], [9.563, 4.05, 20.689], [4.235, 4.155, 17.155], [2.388, 0.423, 13.827], [4.321, 7.911, 18.592], [7.878, 9.448, 17.294], [7.813, 5.164, 20.97], [7.809, 3.726, 22.5], [0.856, 5.601, 18.847], [0.813, 5.166, 20.975], [6.274, 5.824, 13.417], [4.245, 5.345, 18.891], [7.949, 7.931, 18.68], [9.182, 8.064, 14.445], [4.394, 9.332, 17.172], [2.045, 5.488, 14.297], [6.927, 3.87, 12.91], [2.559, 1.33, 20.49], [2.562, 9.302, 20.689], [7.646, 4.172, 17.231], [8.031, 2.501, 18.256], [9.663, 0.215, 17.554], [0.811, 10.416, 20.975], [6.064, 1.326, 20.49], [6.114, 6.854, 18.423], [2.559, 6.581, 20.492], [6.049, 5.439, 17.033], [4.313, 5.165, 20.971], [6.216, 8.26, 16.927], [4.314, 6.531, 22.445], [9.401, 8.072, 16.581], [9.562, 9.301, 20.684], [4.313, 3.724, 22.498], [4.392, 0.168, 18.864], [6.063, 9.299, 20.683], [5.954, 1.556, 18.3], [7.633, 0.175, 18.91], [7.884, 5.4, 18.827], [0.812, 1.284, 22.45], [8.074, 9.838, 15.03], [9.671, 6.736, 18.359], [2.562, 2.578, 22.075], [8.345, 2.08, 14.494], [7.811, 8.975, 22.5], [0.809, 8.976, 22.501], [2.485, 8.274, 16.736], [7.312, 7.32, 14.248], [2.514, 6.814, 18.385], [2.561, 7.829, 22.077], [4.313, 8.973, 22.499], [0.813, 3.726, 22.503], [6.048, 0.194, 16.845], [7.813, 1.284, 22.449], [3.077, 5.846, 16.747], [4.312, 1.282, 22.444], [2.563, 4.051, 20.686], [9.562, 1.33, 20.493], [6.063, 7.827, 22.073], [9.562, 7.828, 22.073], [8.772, 0.644, 14.567], [4.813, 5.801, 14.62], [6.186, 9.027, 14.593], [0.702, 8.152, 18.551], [7.748, 2.83, 11.972], [5.416, 6.838, 12.0], [7.405, 9.772, 11.7], [3.091, 1.231, 18.73], [9.022, 8.729, 12.472], [2.842, 3.398, 15.843], [2.094, 0.342, 17.806], [9.606, 5.19, 16.837], [9.811, 2.429, 13.836], [7.568, 3.326, 14.211], [8.891, 1.212, 18.641], [10.247, 0.866, 13.855]]}, "structure_after_r2SCAN": {"cell_angstrom": [10.5, 10.5, 28.0], "elements": "Si Si Si Si O Si O O O O O O O O Si O Si O O O O Si Si O Si O Si Si O Si O Si O O Si O O Si Si O Si O O O Si O Si O O O O O O O O Si O O O Si O O O O O O Si O O O Si O O O O Hf Hf Hf O O Hf O Hf O Hf O O Hf O O Hf Hf O O Hf Hf O O Hf Hf O O O O Hf O O Hf O Hf O O Hf O O O O O O O Hf O O O O Hf Hf O O O O O Hf Hf O O O O O O O O Hf Hf Be O Mg O Be O Mg Be O O O O Be Be Be O", "tags": "1011010101001010100110011001000000101001000111001101111100101101010111101222222221111221111221211111112211122121212122121112112122111222121222221111111111111111", "positions_angstrom": [[4.621, 8.16, 12.169], [0.029, 0.477, 6.488], [3.137, 1.431, 12.799], [2.128, 2.178, 10.198], [0.359, 4.674, 5.849], [10.086, 3.478, 10.973], [9.82, 3.483, 7.871], [7.2, 1.287, 11.7], [0.684, 6.24, 8.059], [5.8, 9.222, 12.675], [0.181, 1.954, 5.837], [3.672, 9.9, 8.14], [10.318, 7.356, 10.503], [10.15, 7.222, 5.86], [4.503, 3.833, 9.772], [7.643, 7.976, 5.938], [10.322, 6.121, 9.482], [6.54, 6.491, 7.736], [8.519, 3.264, 5.568], [5.382, 0.182, 10.128], [0.972, 9.294, 12.248], [5.299, 6.483, 8.748], [2.772, 0.63, 7.539], [2.444, 2.835, 13.223], [5.63, 1.36, 11.267], [7.267, 3.893, 7.79], [9.726, 9.904, 9.009], [2.088, 3.744, 14.546], [4.418, 3.445, 8.24], [9.18, 8.419, 6.365], [9.658, 9.838, 5.689], [4.358, 3.107, 6.669], [4.987, 6.878, 5.657], [2.139, 1.494, 8.767], [9.822, 4.784, 15.126], [1.559, 10.446, 6.697], [3.418, 7.66, 13.096], [0.732, 6.16, 6.429], [6.57, 6.749, 6.148], [5.365, 8.083, 9.147], [3.713, 6.039, 6.32], [9.44, 8.628, 7.984], [3.912, 6.239, 7.924], [5.468, 2.802, 10.541], [4.483, 9.407, 9.532], [0.321, 3.489, 14.699], [8.556, 4.02, 8.745], [9.779, 0.637, 7.933], [4.751, 1.404, 12.656], [0.716, 9.076, 14.85], [2.232, 6.563, 5.927], [0.573, 2.328, 10.534], [5.226, 5.295, 9.859], [10.024, 6.069, 14.216], [8.576, 3.282, 10.21], [10.285, 8.872, 11.176], [7.074, 5.351, 5.497], [8.817, 5.601, 9.068], [9.49, 3.06, 12.412], [9.993, 3.36, 6.26], [0.242, 4.868, 10.502], [2.705, 1.131, 11.265], [3.708, 4.437, 5.972], [0.56, 9.682, 9.874], [3.584, 1.677, 6.58], [8.224, 4.311, 15.026], [7.146, 3.866, 6.166], [2.976, 3.581, 10.298], [3.804, 8.825, 10.884], [8.735, 9.737, 10.269], [1.071, 10.097, 13.626], [5.812, 2.971, 5.936], [4.188, 2.234, 18.228], [0.988, 6.247, 22.359], [7.992, 6.246, 22.352], [4.491, 10.128, 20.881], [6.241, 2.292, 21.982], [7.991, 10.13, 20.883], [6.241, 3.763, 20.589], [9.743, 6.291, 20.396], [9.74, 2.292, 21.988], [4.54, 8.554, 15.232], [3.388, 6.809, 14.905], [6.165, 2.779, 16.719], [0.966, 9.26, 16.997], [6.242, 6.29, 20.396], [9.742, 3.763, 20.598], [4.409, 3.882, 17.061], [2.535, 0.28, 13.768], [4.437, 7.662, 18.49], [8.025, 9.184, 17.237], [7.992, 4.878, 20.879], [7.987, 3.44, 22.409], [1.021, 5.317, 18.746], [0.991, 4.88, 20.884], [6.431, 5.73, 13.325], [4.407, 5.066, 18.794], [8.125, 7.671, 18.607], [9.315, 7.911, 14.378], [4.396, 9.131, 17.126], [2.134, 5.305, 14.264], [7.037, 3.768, 12.827], [2.738, 1.043, 20.399], [2.74, 9.016, 20.598], [7.823, 3.932, 17.141], [8.228, 2.241, 18.138], [9.931, -0.018, 17.559], [0.989, 10.13, 20.885], [6.243, 1.04, 20.399], [6.258, 6.616, 18.328], [2.737, 6.294, 20.401], [6.223, 5.196, 16.946], [4.491, 4.878, 20.88], [6.379, 8.042, 16.881], [4.493, 6.245, 22.354], [9.592, 7.875, 16.497], [9.74, 9.014, 20.593], [4.492, 3.437, 22.407], [4.621, -0.09, 18.813], [6.242, 9.012, 20.592], [6.154, 1.295, 18.187], [7.815, -0.071, 18.807], [8.063, 5.134, 18.738], [0.99, 0.997, 22.36], [8.254, 9.691, 15.023], [9.841, 6.486, 18.295], [2.741, 2.292, 21.985], [8.439, 1.919, 14.417], [7.989, 8.688, 22.409], [0.988, 8.69, 22.41], [2.571, 7.932, 16.617], [7.445, 7.215, 14.202], [2.671, 6.506, 18.292], [2.74, 7.542, 21.986], [4.492, 8.687, 22.408], [0.991, 3.44, 22.412], [6.162, -0.044, 16.723], [7.991, 0.997, 22.358], [3.303, 5.58, 16.65], [4.49, 0.995, 22.354], [2.741, 3.764, 20.596], [9.74, 1.043, 20.402], [6.241, 7.54, 21.982], [9.74, 7.541, 21.982], [8.922, 0.502, 14.548], [4.97, 5.6, 14.49], [6.31, 8.943, 14.642], [0.869, 7.891, 18.481], [7.828, 2.759, 11.87], [5.594, 6.821, 11.945], [7.484, 9.72, 11.733], [3.332, 0.933, 18.616], [9.126, 8.695, 12.449], [2.972, 3.163, 15.747], [2.49, -0.064, 17.581], [9.763, 5.013, 16.732], [9.915, 2.293, 13.777], [7.669, 3.178, 14.124], [9.097, 0.961, 18.579], [10.391, 0.742, 13.824]]}, "run_times": ["melt and quench of 2 cells with the learned potential PET-MAD, 64 runs (160 atoms): 1,995 to 9,053 s each on 4 vCPUs (AMD EPYC, Intel Xeon).", "r²SCAN relaxation, 128 runs (160 atoms): 138 to 1,126 s each on 16 vCPUs (AMD EPYC, Intel Xeon).", "HSE06 single point, 4 runs (160 atoms): 583 to 738 s each on 16 vCPUs (Intel Xeon)."]}